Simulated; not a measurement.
{"step": "Cu(hfac)(vtms)* → Cu(CF3C(O)CC(CF3)O)(vtms)* + H*", "covered_by": "C2H5*, 10 in the cell, or 5.5 a nm²", "abbreviations": {"vtms": "vinyltrimethylsilane, SiC5H12", "hfac": "hexafluoroacetylacetonate, C5HO2F6"}, "face": "θ-CuAl₂(001)", "about": "Part of a network of reactions for the thermal atomic layer deposition of CuAl2 on itself. The slab was cut from the crystal at rev-vdW-DF2's lattice (a = 6.044, c = 4.870 Å), and is 7.1 Å thick, with its lowest 55% of atoms held and Al outermost. In rev-vdW-DF2 it had the lowest surface energy of 29 endings of 9 low-index faces that aren't polar, each in its smallest cell, at chemical potentials midway between those of the film's equilibria with its two neighbouring solids. In rev-vdW-DF2's tests of this slab with Cl, CO and an adatom, a finer k-mesh than the energies' moved an energy of adsorption by up to 0.07 eV (5.8%), a wider cell (where the site was the same) by 0.02 eV (1.8%), and more held layers by 0.10 eV (8.0%), where the percentages are of those energies' mean size. The film is taken to be this form of the crystal, though it may grow in another, or be amorphous.", "method": "Plane-wave PAW DFT in our DFT code. rev-vdW-DF2 made the structures and vibrations, from starts that learned potentials proposed, and r²SCAN+rVV10, optB88-vdW and RPBE are single points on those structures. optB88-vdW is close kin to rev-vdW-DF2, so their agreement shows little. RPBE has no dispersion, so it binds large fragments too weakly, to the slab and to each other. A star marks what is adsorbed. Energies are electronic, with no zero-point energy unless they say so. PET-MAD ran with D3 dispersion. The slab is Al80Cu30, with its lowest 60 atoms held, in a cell of 1.83 nm² by 27.5 Å, with a dipole correction. Its k-mesh is 2×2 shifted for structures and 3×3 for energies, which are extrapolated from a Gaussian smearing of 0.2 eV. Each energy had a search for lower electronic states. rev-vdW-DF2's also tested for a magnet, and the other methods have spin only where it found one. In a bond or a structure the slab's atoms are marked (s) and the layer's (l), and z is from the slab's highest atom under the layer alone. Atoms count as bonded within 1.22 times the sum of their covalent radii plus 0.1 Å, and hollows of different stacking aren't told apart. Wavenumbers are with the slab held still, so by the reduced mass the stretch of a bond to one of its atoms is too low, by up to about half where that atom is much the lighter. The layer is held still too, so the stretch of a heavy atom's bond to one of its light atoms can be several times too low. The layer's copies are spectators, and whatever the equation names is added to them. Every structure has that same count, which stay whole on the slab but are arranged anew, and its energy is taken against the layer alone, as its own search arranged it, which needn't be the lowest way. What is added can squeeze the spectators into the rest of a small cell, which can cost more than on a wide face at this coverage. Only a metal atom that is added, bare or in a complex, may bond to spectators, and not if one of its ligands is their like. Any other bond to one counts as another species, and so as another step. Whether such a layer would form, or last at a process's temperature, isn't tested here. Each reactant and product is at its lowest found, in a cell of its own with the whole layer. But Cu(hfac)(vtms)* was sought by landing the free molecule, so a lower form may lie behind a barrier. A path may pass through such a form, and the values still count from the given one.", "the_layer_alone_in_rev-vdW-DF2": {"copies_by_their_bonds": {"C to 1 Al": 10}, "it_rebuilds_the_face": "It moves atoms of the slab by up to about 1.0 Å."}, "search": "The learned potential PET-MAD began 18 scans and 40 guesses with the bonds half made, tried tops in 112 further arrangements of the spectators, and refined the lowest. A further search put DFT's top on the clean face among the spectators. DFT tried only the lowest few paths, and a lower one may exist. Moves between sites, of the spectators too, are taken to be faster than the step.", "known_errors": ["Against 15 barriers of small molecules on Ru, Rh, Ir and NiAl, derived from measurements (three are those of functionals that match molecular beams, one of them RPBE), the mean absolute error was 0.41 eV (46% of the mean size) in rev-vdW-DF2, 0.50 (55%) in r²SCAN+rVV10, 0.35 (39%) in optB88-vdW and 0.16 (18%) in RPBE. On average rev-vdW-DF2 put the 7 from the gas 0.56 eV (77%) too low, the 5 splittings on the surface 0.29 eV (31%) too low and the 3 recombinations 0.28 eV (22%) too high. In rev-vdW-DF2, 29 differences between them of over 0.2 eV (0.87 on average) were 58% off, and 86% had the right sign. So rev-vdW-DF2 missed our pass mark (0.2 eV and 25%, with differences under 50% off and 85% right in sign). RPBE met it. Trends between faces are barely tested. No measured case had a halogen, a precursor or a large ligand, or was on Mo or a silicide.", "In all 26 whole reactions that were checked against tabulated enthalpies (of metal halides, carbonyls and RuO₄), all four methods put the way from the gaseous precursor to the film too far uphill, by a mean 1.6 to 1.9 eV a molecule (47% to 57% of the mean size). Their spread doesn't show this error, and how it's shared among the steps is unknown.", "That check is of clean faces. Among spectators only two values were checked, water's binding among O on Ru and CO's barrier to burning among O on Rh (with 0.44 of a layer, against the measured 0.5), and the mean absolute error was 0.18 eV (20% of the mean size) in rev-vdW-DF2, 0.33 (37%) in r²SCAN+rVV10, 0.18 (21%) in optB88-vdW and 0.27 (30%) in RPBE. These are too few for a pass.", "A lower arrangement may exist. A fragment that is no step's reactant has seldom had such a start.", "Of 161 random states and tops on covered faces, a search twice as long from another seed found one lower by over 0.1 eV for 29 (18%), by 1.12 eV at most, and only a higher one for 25. It found one for 1 of the 2 that had none.", "In 14 random cases with no spin in the narrower cells, VASP's r²SCAN+rVV10 gave the saddles' heights over their two ends within 0.008 eV of this program's on average (1.0% of their mean size), and 0.04 eV at worst."], "outcome": "The top is a saddle that was converged on DFT's forces, with a negative curvature along its mode. DFT relaxations from its two sides gave the structures before and after it. Those could stop at 0.05 eV/Å, so either may be a shelf and no true minimum.", "top_above_the_reactants_eV": {"covered": {"rev-vdW-DF2": 3.18, "r²SCAN+rVV10": 2.77, "optB88-vdW": 3.27, "RPBE": 6.18, "range": "3.41 eV, 89% of their mean size (0.50 eV without RPBE)"}, "clean": {"rev-vdW-DF2": 1.68, "r²SCAN+rVV10": 1.69, "optB88-vdW": 1.69, "RPBE": 2.16}}, "top_above_the_free_molecule_eV": {"covered": {"rev-vdW-DF2": 2.33, "r²SCAN+rVV10": 1.87, "optB88-vdW": 2.05, "RPBE": 6.61, "range": "4.74 eV, 147% of their mean size (0.46 eV without RPBE)", "signs": "agree"}, "clean": {"rev-vdW-DF2": -1.67, "r²SCAN+rVV10": -1.86, "optB88-vdW": -2.0, "RPBE": 0.92}}, "rise_of_the_top_from_the_clean_face_eV": {"rev-vdW-DF2": 4.0, "r²SCAN+rVV10": 3.72, "optB88-vdW": 4.04, "RPBE": 5.69, "range": "1.97 eV, 45% of their mean size (0.32 eV without RPBE)", "signs": "agree"}, "rates": {"about": "By transition-state theory, at kT/h over the highest in free energy of the top and the two sides, with no tunnelling, diffusion or count of equivalent paths. Where two fragments meet, a constant is per site, and is to be multiplied by both coverages. The adsorbate's atoms vibrate harmonically on a rigid slab, with imaginary modes and those under 50 cm⁻¹ raised to that, which understates the entropy of what is loosely bound. They leave out the layer's own vibrations and the entropy of its arrangements. The products apart have no energy here, so no rise to them is counted.", "°C": [200, 300, 400], "forward": {"rev-vdW-DF2_zero_point_change_to_the_top_eV": -0.24, "rev-vdW-DF2_prefactor_over_the_top_at_300_°C_per_s": "2.9e+10", "log10_rate_constant_per_s": {"rev-vdW-DF2": [-20.9, -15.4, -11.5], "r²SCAN+rVV10": [-16.6, -11.8, -8.4], "optB88-vdW": [-21.9, -16.2, -12.2], "RPBE": [-52.9, -41.8, -34.0], "range": [36.3, 30.0, 25.6], "range_without_RPBE": [5.3, 4.4, 3.8]}}, "from_the_gas": {"about": "Of an ideal gas that is trapped at every collision, and then either leaves or takes this step, on 15 sites a nm². It assumes a free way to where the path begins, which may be a ready hole in the layer, so the real chance may be orders of magnitude lower.", "collisions_per_site_and_s_at_10_Pa": [4200.0, 3800.0, 3500.0], "log10_chance_per_collision_if_the_way_in_is_free": {"rev-vdW-DF2": [-31.0, -26.9, -23.9], "r²SCAN+rVV10": [-26.1, -22.8, -20.4], "optB88-vdW": [-28.0, -24.4, -21.8], "RPBE": [-76.6, -64.5, -55.9], "range": [50.5, 41.7, 35.5], "range_without_RPBE": [4.9, 4.1, 3.5]}}}, "in_rev-vdW-DF2": {"apart": {"Cu(hfac)(vtms)*": "it lies clear of the slab"}, "along_the_path": {"before": {"eV_against_the_top_on_the_structures_mesh": -1.51, "parting_C22–H23_Å": 1.11, "bonded": "Cu to 2 Al; O to 1 Al (×2)"}, "top": {"eV_against_the_top_on_the_structures_mesh": 0.0, "parting_C22–H23_Å": 1.78, "bonded": "Cu to 3 Al; O to 1 Al (×2); C to 1 Al; H to 1 Cu"}, "after": {"eV_against_the_top_on_the_structures_mesh": -0.41, "parting_C22–H23_Å": 2.99, "bonded": "Cu to 3 Al; O to 1 Al (×2); C to 1 Al; H to 1 Al and 1 Cu"}}, "at_the_top": {"bonds_to_the_slab_Å": {"Cu1–Al(s)": [2.5, 2.52, 2.96], "O20–Al(s)": [1.89], "C22–Al(s)": [2.35], "H23–Cu(s)": [1.61], "O25–Al(s)": [1.82]}, "own_bonds_Å": {"Cu1–C2": 2.05, "Cu1–C5": 2.14, "C2–C5": 1.38, "C5–Si7": 1.9, "Si7–C8": 1.88, "Si7–C12": 1.88, "Si7–C16": 1.89, "Cu1–O20": 2.09, "O20–C21": 1.36, "C21–C22": 1.39, "C22–C24": 1.36, "C24–O25": 1.32, "C24–C26": 1.53, "C26–F27": 1.35, "C26–F28": 1.36, "C26–F29": 1.36, "C21–C30": 1.5, "C30–F31": 1.37, "C30–F32": 1.35, "C30–F33": 1.37}, "bader_charge_e": "not given, as its basins were doubtful", "work_function_eV": {"the_layer_alone": 4.19, "with_it": 4.17}, "wavenumbers_cm-1": "431i 50 58 61 69 74 76 81 92 98 104 110 121 124 132 134 139 156 161 164 174 188 193 211 213 223 244 245 259 287 310 332 336 366 380 398 431 436 476 479 503 520 567 577 601 610 639 646 656 658 673 676 687 691 729 745 753 821 830 833 843 944 954 993 1010 1020 1044 1072 1080 1100 1109 1172 1207 1237 1239 1240 1249 1336 1359 1404 1406 1409 1414 1416 1422 1486 1587 2940 2941 2951 3006 3008 3010 3020 3023 3025 3037 3039 3092", "to_the_nearest_spectators_Å": ["H4–H(l) 1.96", "O20–H(l) 2.08", "H4–H(l) 2.10"], "structure_Å": "Cu1 0.00 0.00 1.44; C2 -1.48 0.97 2.47; H3 -1.53 1.88 1.87; H4 -2.41 0.40 2.50; C5 -0.47 0.73 3.39; H6 0.33 1.47 3.42; Si7 -0.71 -0.25 5.00; C8 -2.56 -0.26 5.36; H9 -2.94 0.78 5.44; H10 -2.75 -0.76 6.32; H11 -3.16 -0.77 4.59; C12 0.15 0.77 6.32; H13 1.23 0.81 6.15; H14 -0.03 0.33 7.31; H15 -0.23 1.81 6.34; C16 0.00 -2.00 5.02; H17 0.98 -2.00 5.51; H18 0.12 -2.43 4.02; H19 -0.67 -2.67 5.59; O20 2.05 -0.36 1.49; C21 3.00 0.38 2.13; C22 3.34 1.61 1.61; H23 2.53 1.76 0.03; C24 3.12 2.89 2.04; O25 3.13 3.92 1.21; C26 2.92 3.26 3.51; F27 2.33 4.47 3.66; F28 4.11 3.34 4.16; F29 2.18 2.35 4.18; C30 3.62 -0.30 3.31; F31 2.67 -0.69 4.21; F32 4.48 0.51 3.96; F33 4.31 -1.43 2.97; Al(s) -0.87 -1.38 -0.48; Al(s) 2.24 -0.73 -0.36; Al(s) -0.10 1.22 -0.74; Al(s) 4.61 1.52 -0.35; Cu(s) 2.28 1.52 -1.54; Al(s) 2.62 3.83 -0.53; H(l) -2.50 -1.56 2.45; H(l) 1.91 -2.39 1.91; H(l) -4.42 0.32 1.87"}}, "notes": ["Cu(hfac)(vtms)* is bound differently on the clean face (Cu to 3 Al; O to 1 Al (×2); C to 1 Al), so the two faces' values are of unlike states.", "In RPBE the reactant lies above the free molecule at this structure, so barriers and rates from that state mean little there."], "doubts": ["The barrier to getting through the layer from the gas has no estimate here, and may be what limits this step.", "Some of these results are doubtful; see the notes after them."], "notes_on_the_results": {"doubts": ["Cu(hfac)(vtms)*, with the layer, moves an atom of the slab by about 0.99 Å, so it doesn't simply lie on the face as that was cut.", "On PET-MAD 31 of 112 starts of Cu(hfac)(vtms)* broke up, so it may split where it reaches the slab, as most of those starts put it in a ready hole in the layer. Its state is only the lowest that stayed whole.", "On PET-MAD 40 of 112 starts of Cu(hfac)(vtms)* on the clean face broke up, so it may split as it lands. Its state is only the lowest that stayed whole.", "The top, with the layer, moves an atom of the slab by about 0.88 Å, so it doesn't simply lie on the face as that was cut."]}, "run_times": ["a search for a fragment's layers with the learned potential PET-MAD (250 atoms): 13,438 s on 16 vCPUs (AMD EPYC).", "anneals by molecular dynamics, and relaxations with a learned potential, and not DFT (180 atoms): 145 s on one shared H100.", "relaxations with a learned potential, and not DFT (180 atoms): 3 s on one shared H100.", "rev-vdW-DF2 relaxation of a slab in our DFT code, 5 runs (180 atoms): 148 to 412 s each on 16 vCPUs (AMD EPYC).", "rev-vdW-DF2 single point on a slab in our DFT code, with a search for lower electronic states, 3 runs (180 atoms): 61 to 376 s each on 16 vCPUs (AMD EPYC).", "a search for a fragment's poses with the learned potential PET-MAD (143 atoms): 3,573 s on 16 vCPUs (AMD EPYC).", "a search for a step's saddles with the learned potential PET-MAD, 3 runs (143 to 213 atoms): 3,124 to 4,752 s each on 16 vCPUs (AMD EPYC).", "a search for a fragment's poses among spectators with the learned potential PET-MAD (213 atoms): 6,329 s on 16 vCPUs (AMD EPYC).", "rev-vdW-DF2 search for a saddle and its ends in our DFT code, with the learned potential PET-MAD choosing the steps, 2 runs (213 atoms): 760 to 2,859 s each on 16 vCPUs (AMD EPYC).", "r²SCAN+rVV10 single point on a slab in our DFT code, with a search for lower electronic states (180 atoms): 336 s on 16 vCPUs (AMD EPYC).", "optB88-vdW single point on a slab in our DFT code, with a search for lower electronic states (180 atoms): 128 s on 16 vCPUs (Intel Xeon).", "RPBE single point on a slab in our DFT code, with a search for lower electronic states (180 atoms): 129 s on 16 vCPUs (AMD EPYC).", "rev-vdW-DF2 single point on a slab in our DFT code, with a search for lower electronic states (213 atoms): 254 s on 32 vCPUs (AMD EPYC).", "r²SCAN+rVV10 single point on a slab in our DFT code, with a search for lower electronic states (213 atoms): 211 s on 32 vCPUs (AMD EPYC).", "optB88-vdW single point on a slab in our DFT code, with a search for lower electronic states (213 atoms): 81 s on 32 vCPUs (AMD EPYC).", "RPBE single point on a slab in our DFT code, with a search for lower electronic states (213 atoms): 81 s on 32 vCPUs (AMD EPYC).", "rev-vdW-DF2 force constants of an adsorbate by finite differences in our DFT code, 6 runs (213 atoms): 1,641 to 6,058 s each on 16 vCPUs (AMD EPYC, Intel Xeon)."]}